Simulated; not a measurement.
{"formula": "RbLuGeSe3", "space_group": "P2_1/m", "property": "refractive index and optical absorption", "method": {"name": "r²SCAN+rVV10 by independent particles, moved to HSE06's gap, without excitons, local fields, phonons or spin–orbit coupling", "program": "dft", "known_error": "In our tests on 54 crystals with direct gaps over 1.2 eV, it missed the refractive index measured below the gap by 3% on average, while Abbe numbers were about a quarter too high, and absorption near the edge was often only half the measured."}, "notes": ["The onsets share the error of HSE06's gap. In our tests on 150 semiconductors to which it gave 1 to 4 eV, HSE06 missed the measured gap by 0.3 eV on average, and was up to about 1 eV too narrow in ionic ones.", "The remaining notes are on the crystal's structure and ground state.", "The gap in r²SCAN+rVV10 is typically 20 to 30% too narrow, by our tests."], "structure": {"cell": {"a": 8.697, "b": 3.968, "c": 10.98, "beta": 110.93}, "sites": [["Rb", "2e", 0.2295, 0.25, 0.2765], ["Lu", "2e", 0.6313, 0.25, 0.1558], ["Ge", "2e", 0.1269, 0.25, 0.5569], ["Se", "2e", 0.121, 0.25, 0.7777], ["Se", "2e", 0.6062, 0.25, 0.898], ["Se", "2e", 0.6677, 0.25, 0.4228]], "relaxed_in": "r²SCAN+rVV10", "starting_structure": "a calculated one from the Open Quantum Materials Database"}, "values": {"refractive_index_at_long_wavelengths": 2.62, "electronic_permittivity": 6.88, "refractive_index_at_589_nm": 3.19, "refractive_index_at_589_nm_by_polarisation": {"at 22° from c": 2.54, "at 43° from a": 2.65, "along b": 4.15}, "birefringence_at_long_wavelengths": 0.512, "birefringence_at_589_nm": 1.607, "abbe_number": null, "onset_of_direct_absorption_at_1_per_μm_eV": 1.68, "onset_above_band_gap_eV": 0.13, "onset_of_direct_absorption_at_10_per_μm_eV": 2.22, "direct_absorption_at_589_nm_per_μm": 2.9, "efficiency_of_an_ideal_solar_cell_0.5_μm_thick_by_direct_absorption_percent": 26.0}, "ground_state": {"method": "r²SCAN+rVV10", "program": "dft", "energy_above_hull_meV_per_atom": 5, "magnetic_order": "none"}, "notes_on_the_results": {"notes": ["Every transition is moved up by 0.34 eV, which makes the least direct gap 1.61 eV, as in HSE06. The band gap in HSE06 is 1.54 eV, and without phonons nothing is absorbed between the two.", "The transition across r²SCAN+rVV10's least direct gap, at Γ, is weak: its Kane energy 2|p|²/m is 0.40 eV, as a mean over polarisations. The first transition at that point whose mean Kane energy is 1 eV or more lies 1.03 eV higher.", "Some polarisation reaches 1 per μm at 1.62 eV, and at 2.56 eV all of them do, a spread of 0.94 eV. The first polarisation lies nearly perpendicular to the bc plane and the last along c, 84° apart.", "Up to 9 eV, the mean ε₂, smoothed by 0.1 eV, has peaks of 5.8 at 2.4 eV, 10 at 4.0 eV and 7.3 at 6.6 eV.", "Light of 589 nm lies above the direct gap, so the index there is the real part of a complex one, which we haven't tested and which can change fast with the wavelength. The mean index doesn't rise from 656 nm to 486, where it is 3.00 and 2.76, so it has no Abbe number.", "Sunlight (AM1.5G) offers 27.5 mA/cm² above the band gap of 1.54 eV, of which a film 500 nm thick on a mirror, with no reflection at its front, absorbs 22.8 by direct transitions. With only the radiative loss of a perfect absorber with that gap, a film's efficiency would be 26.0%."]}, "run_times": {"this_property": ["HSE06 single point with band energies (12 atoms, 48 k-points, bands at 3 k-points): 44 s on 16 vCPUs (Intel Xeon).", "r²SCAN+rVV10 single point with independent-particle optics (12 atoms, 48 k-points, 24-point k-mesh for the optics, 169 bands, k·p interpolation between the k-points): 2.4 min on 4 vCPUs (Intel Xeon).", "r²SCAN+rVV10 single point with independent-particle optics (12 atoms, 48 k-points, 1 k-point for the optics, 30 empty bands): 90 s on 4 vCPUs (Intel Xeon).", "Together these used 27 vCPU-minutes."]}}